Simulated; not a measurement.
{"series": "Ru(Me-amd)* → Ru* + Me-amd* (Me-amd is N,N'-dimethylacetamidinate, C4H9N2), on the clean faces of conductors", "what_changes": "the face", "about": "These values are gathered from the members' own records, and the series may have further members that aren't given here. A pair of members is compared in the methods that have both. The methods disagree on it if two put it in opposite orders, each by more than any stated margin, and it's otherwise too close to tell if one is within that margin. Signs are counted likewise. A percentage is null where the mean size is within the margin. Agreement between methods doesn't show that they're right.", "quantities": [{"quantity": "the reaction's energy, in eV", "methods_and_checks": ["Plane-wave PAW DFT. rev-vdW-DF2 made the structures and vibrations, from starts that learned potentials proposed, and r²SCAN+rVV10, optB88-vdW and RPBE are single points on those structures. optB88-vdW is close kin to rev-vdW-DF2, so their agreement shows little, and RPBE has no dispersion, so it binds large fragments too weakly. A star marks what is adsorbed. Each fragment is alone in its cell on a clean face, where a film that grows is crowded and rough. Energies are electronic, with no zero-point energy unless they say so. Against 9 binding energies of H, O and small molecules on Ru, Rh and Ir, derived from measurements, the mean absolute error was 0.33 eV (29% of the mean size) in rev-vdW-DF2, 0.49 (43%) in r²SCAN+rVV10, 0.33 (29%) in optB88-vdW and 0.29 (25%) in RPBE. In rev-vdW-DF2, all of them were too strong. RPBE's error is mostly that of NH₃ and two alkanes, which it binds too weakly or not at all. In rev-vdW-DF2, 7 differences between them of over 0.2 eV (0.61 on average) were 25% off, and 100% had the right sign. So rev-vdW-DF2 missed our pass mark (0.2 eV and 25%, with differences under 50% off and 85% right in sign). Trends between faces are barely tested. No measured case had a halogen, a precursor or a large ligand, or was on Mo or a compound. In all 26 whole reactions that were checked against tabulated enthalpies (of metal halides, carbonyls and RuO₄), all four methods put the way from the gaseous precursor to the film too far uphill, by a mean 1.6 to 1.9 eV a molecule (47% to 57% of the mean size). Their spread doesn't show this error, and how it's shared among the steps is unknown."], "members": [{"member": "CsCl-type RuSi(110)", "rev-vdW-DF2": 0.27, "r²SCAN+rVV10": 0.12, "optB88-vdW": 0.28, "RPBE": 0.45}, {"member": "Ru(0001)", "rev-vdW-DF2": -0.22, "r²SCAN+rVV10": -0.22, "optB88-vdW": -0.2, "RPBE": -0.21}, {"member": "Ru(10-11)", "rev-vdW-DF2": -0.34, "r²SCAN+rVV10": -0.31, "optB88-vdW": -0.35, "RPBE": -0.46}, {"member": "Ru(10-15)", "rev-vdW-DF2": -0.16, "r²SCAN+rVV10": -0.18, "optB88-vdW": -0.17, "RPBE": -0.17}, {"member": "RuAl(100)", "rev-vdW-DF2": -0.82, "r²SCAN+rVV10": -0.65, "optB88-vdW": -0.91, "RPBE": -1.17}, {"member": "RuAl(110)", "rev-vdW-DF2": 0.15, "r²SCAN+rVV10": 0.24, "optB88-vdW": 0.16, "RPBE": 0.57}], "agreement": {"margin": 0.05, "all methods but RPBE": {"on_each_member's_sign": {"agree": 6, "disagree": 0}, "on_each_pair's_order": {"agree": 13, "disagree": 1, "too_close_to_tell": 1}}, "all methods": {"on_each_member's_sign": {"agree": 6, "disagree": 0}, "on_each_pair's_order": {"agree": 13, "disagree": 1, "too_close_to_tell": 1}}, "r²SCAN+rVV10 against rev-vdW-DF2": {"on_each_member's_sign": {"agree": 6, "disagree": 0}, "on_each_pair's_order": {"agree": 13, "disagree": 1, "too_close_to_tell": 1}, "mean_difference": 0.02, "mean_absolute_difference_as_percent_of_the_mean_size": 23.5, "mean_absolute_difference_in_changes_between_members_as_percent_of_their_mean_size": 28.1}, "optB88-vdW against rev-vdW-DF2": {"on_each_member's_sign": {"agree": 6, "disagree": 0}, "on_each_pair's_order": {"agree": 14, "disagree": 0, "too_close_to_tell": 1}, "mean_difference": -0.0117, "mean_absolute_difference_as_percent_of_the_mean_size": 7.7, "mean_absolute_difference_in_changes_between_members_as_percent_of_their_mean_size": 9.0}, "RPBE against rev-vdW-DF2": {"on_each_member's_sign": {"agree": 6, "disagree": 0}, "on_each_pair's_order": {"agree": 13, "disagree": 1, "too_close_to_tell": 1}, "mean_difference": 0.0217, "mean_absolute_difference_as_percent_of_the_mean_size": 55.6, "mean_absolute_difference_in_changes_between_members_as_percent_of_their_mean_size": 68.3}}}, {"quantity": "the barrier, as the rise from the reactants to the highest of them, the top and the products, in eV", "methods_and_checks": ["Plane-wave PAW DFT. rev-vdW-DF2 made the structures and vibrations, from starts that learned potentials proposed, and r²SCAN+rVV10, optB88-vdW and RPBE are single points on those structures. optB88-vdW is close kin to rev-vdW-DF2, so their agreement shows little, and RPBE has no dispersion, so it binds large fragments too weakly. A star marks what is adsorbed. Each fragment is alone in its cell on a clean face, where a film that grows is crowded and rough. Energies are electronic, with no zero-point energy unless they say so. Against 15 barriers of small molecules on Ru, Rh, Ir and NiAl, derived from measurements (three are those of functionals that match molecular beams, one of them RPBE), the mean absolute error was 0.41 eV (46% of the mean size) in rev-vdW-DF2, 0.50 (55%) in r²SCAN+rVV10, 0.35 (39%) in optB88-vdW and 0.16 (18%) in RPBE. On average rev-vdW-DF2 put the 7 from the gas 0.56 eV (77%) too low, the 5 splittings on the surface 0.29 eV (31%) too low and the 3 recombinations 0.28 eV (22%) too high. In rev-vdW-DF2, 29 differences between them of over 0.2 eV (0.87 on average) were 58% off, and 86% had the right sign. So rev-vdW-DF2 missed our pass mark (0.2 eV and 25%, with differences under 50% off and 85% right in sign). RPBE met it. Trends between faces are barely tested. No measured case had a halogen, a precursor or a large ligand, or was on Mo or a silicide. In all 26 whole reactions that were checked against tabulated enthalpies (of metal halides, carbonyls and RuO₄), all four methods put the way from the gaseous precursor to the film too far uphill, by a mean 1.6 to 1.9 eV a molecule (47% to 57% of the mean size). Their spread doesn't show this error, and how it's shared among the steps is unknown."], "members": [{"member": "CsCl-type RuSi(110)", "rev-vdW-DF2": 0.66, "r²SCAN+rVV10": 0.61, "optB88-vdW": 0.66, "RPBE": 0.99}, {"member": "Ru(0001)", "rev-vdW-DF2": 0.24, "r²SCAN+rVV10": 0.27, "optB88-vdW": 0.22, "RPBE": 0.22}, {"member": "Ru(10-11)", "rev-vdW-DF2": 0.44, "r²SCAN+rVV10": 0.54, "optB88-vdW": 0.33, "RPBE": 0.0}, {"member": "Ru(10-15)", "note": "In DFT a rough band between a minimum of the reactants and one of the products showed no saddle above both, so the top is the highest minimum on it.", "rev-vdW-DF2": 0.25, "r²SCAN+rVV10": 0.3, "optB88-vdW": 0.22, "RPBE": 0.13}, {"member": "RuAl(100)", "rev-vdW-DF2": 0.46, "r²SCAN+rVV10": 0.59, "optB88-vdW": 0.48, "RPBE": 0.59}, {"member": "RuAl(110)", "rev-vdW-DF2": 0.67, "r²SCAN+rVV10": 0.74, "optB88-vdW": 0.65, "RPBE": 1.16}], "agreement": {"margin": 0.05, "all methods but RPBE": {"on_each_member's_sign": {"agree": 6, "disagree": 0}, "on_each_pair's_order": {"agree": 11, "disagree": 0, "too_close_to_tell": 4}}, "all methods": {"on_each_member's_sign": {"agree": 5, "disagree": 0, "too_close_to_tell": 1}, "on_each_pair's_order": {"agree": 9, "disagree": 2, "too_close_to_tell": 4}}, "r²SCAN+rVV10 against rev-vdW-DF2": {"on_each_member's_sign": {"agree": 6, "disagree": 0}, "on_each_pair's_order": {"agree": 11, "disagree": 0, "too_close_to_tell": 4}, "mean_difference": 0.055, "mean_absolute_difference_as_percent_of_the_mean_size": 15.8, "mean_absolute_difference_in_changes_between_members_as_percent_of_their_mean_size": 33.2}, "optB88-vdW against rev-vdW-DF2": {"on_each_member's_sign": {"agree": 6, "disagree": 0}, "on_each_pair's_order": {"agree": 12, "disagree": 0, "too_close_to_tell": 3}, "mean_difference": -0.0267, "mean_absolute_difference_as_percent_of_the_mean_size": 7.4, "mean_absolute_difference_in_changes_between_members_as_percent_of_their_mean_size": 21.8}, "RPBE against rev-vdW-DF2": {"on_each_member's_sign": {"agree": 5, "disagree": 0, "too_close_to_tell": 1}, "on_each_pair's_order": {"agree": 10, "disagree": 2, "too_close_to_tell": 3}, "mean_difference": 0.0617, "mean_absolute_difference_as_percent_of_the_mean_size": 56.2, "mean_absolute_difference_in_changes_between_members_as_percent_of_their_mean_size": 180.9}}}]}